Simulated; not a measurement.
{"property": "binding energies and charge levels of a defect pair", "host": "3C-SiC", "formula": "SiC", "space_group": "F-43m", "defect": "C on a site of Si next to N on a site of C", "symbol": "C_Si–N_C", "method": "The defects' values and the gaps are calculated by DFT, and not measured. The main ones are the hybrid HSE06's, with r²SCAN's beside them where those were obtained. The program is the DFT code, a plane-wave PAW code, at 420 eV, with one mean-value k-point in each supercell. In every functional the cell is held at r²SCAN's lattice, and the host's sites and the distances between them are r²SCAN's. At each charge r²SCAN relaxed many starts in the small cell (sites, bonds made or broken, spins and random moves), and the best of those in the main cell. HSE06 then relaxed the best few at the charges that might be stable, with further starts where a carrier might settle on one atom. In the main cell the lowest states' energies add r²SCAN's change from that k-point to a 2×2×2 mesh. Charged cells have Kumagai and Oba's correction (Phys. Rev. B 89, 195205), by our own code, with the static permittivity. Band edges are the perfect crystal's in the same functional, a hybrid's from a coarse mesh plus r²SCAN's change to a fine one, and they aren't shifted to the measured gap. As a check of the size, r²SCAN's lowest structures were relaxed again in the large cell. There is no spin–orbit coupling, dispersion term or vibrational energy. Each run's spin is collinear and fixed. Open shells with no net spin were tried only on dangling bonds in a covalent crystal, or where some moments had turned over by themselves. Holes on separate anions were mostly tried only with parallel spins, so their net spin is undecided.", "known_error": "Against 60 measured levels of pairs, most of them in Si and none a deep one in an oxide, this method's HSE06 missed by 0.09 eV on average and by at most 0.42, so close levels or spins may be in the wrong order, and 14 of the 60 came out metastable or at or beyond a band's edge. Against 18 measured binding energies HSE06 missed by 0.21 eV on average and by at most 0.74, nearly always binding too strongly. Other functionals' values weren't checked against measurements. Levels in wide-gap oxides and nitrides are probably less sure, since they move with the share of exact exchange. The large cell moved about 95% of r²SCAN's levels and bindings by 0.09 eV or less, though it tends to move a layered host's further. Searching 61 defects again, with three times the random moves, found a lower state in HSE06 for 5 of them, by 0.2 to 0.5 eV, and at 7 of 183 stable charges.", "definitions": "The two parts are nearest neighbours of their kinds of site, and an interstitial lies beside its partner or on an atom beside it. A binding energy is the separate parts' energy less the pair's, so it's positive where they attract. At a fixed charge the parts share it in the cheapest way that their counted states allow, which may leave a hole (h⁺) or an electron (e⁻) to the crystal. At a given Fermi level each has its own stable charge, and electrons come and go at that level. A neutral defect is the lowest of its neutral state and its charged ones with their carriers given to the crystal, at the band's edge or self-trapped. Each charge has the lowest sites, shape and spin that were found for it, so a level may join states on unlike sites. Levels are thermodynamic. Stable charges, structures and unlabelled values are HSE06's. A level at or just beyond an edge is of a localised state, and may lie inside the real gap, above all where HSE06's is too narrow. Another functional's values are for the same charges, from its own valence band, and may lie outside its own gap. They're left out where no such state was obtained in it, or its lowest isn't counted. A state isn't counted if a carrier has over 30% of its weight spread on the far half of the atoms, so shallow, hydrogen-like levels are missing, and such a donor or acceptor shows as charged across the gap. Nor is one in which the host breaks down at an extreme charge, by joining its anions with more holes than the parts bring or by further atoms leaving their sites, though most that have a milder charge's shape do count, as do most pairs with v_O at +2. Such states weren't searched in full. A state's energy is its cell's less the perfect cell's, with its electrons exchanged at the valence band's top and no reservoir for its atoms. Its nearest atoms are in Å from its middle. An atom's moment is the spin in its share of the cell, which can be a neighbour's dangling bond's. A small v is a vacancy.", "notes_with_values_in_HSE06_unless_they_name_another_method": [], "band_gap_eV": {"HSE06": 2.23, "r2SCAN": 1.71}, "binding_energies": {"at_fixed_charge": [{"reaction": "C_Si(0) + N_C(+1) → C_Si–N_C(+1)", "binding_eV": {"HSE06": 0.05, "r2SCAN": 0.17, "r2SCAN_in_the_large_cell": 0.16}}, {"reaction": "C_Si(0) + N_C(+1) + e⁻ → C_Si–N_C(0)", "binding_eV": {"HSE06": 0.53}}], "by_fermi_level_in_HSE06": [{"fermi_level": "the valence band's top", "reaction": "C_Si(0) + N_C(+1) → C_Si–N_C(+1)", "binding_eV": {"HSE06": 0.05}}, {"fermi_level": "mid-gap", "reaction": "C_Si(0) + N_C(+1) → C_Si–N_C(+1)", "binding_eV": {"HSE06": 0.05}}, {"fermi_level": "the conduction band's bottom", "reaction": "C_Si(0) + N_C(+1) + e⁻ → C_Si–N_C(0)", "binding_eV": {"HSE06": 0.53}}], "between_neutral_defects_in_HSE06": {"binding_eV": {"HSE06": 0.53}, "with_their_carriers_in_the_crystal": ["N_C(+1)"]}, "further_apart_in_r2SCAN": {"charge": 1, "about": "Some pairings beyond nearest neighbours, on the nearest pair's kinds of site, each relaxed once at its spin, with no search. A negative energy means that it's bound more strongly.", "pairings": [{"sites_apart_Å": 3.61, "energy_above_the_nearest_pair_eV": {"r2SCAN": 0.11}}]}}, "stable_charges_in_HSE06": [1, 0], "charge_transition_levels": [{"transition": "(+1/0)", "above_valence_band_eV": {"HSE06": 1.75, "r2SCAN": 1.32, "r2SCAN_in_the_large_cell": 1.3}, "below_conduction_band_in_HSE06_eV": 0.48}], "parts_alone": {"C_Si": {"stable_charges_in_HSE06": [0], "charge_transition_levels": []}, "N_C": {"stable_charges_in_HSE06": [1], "charge_transition_levels": []}}, "states": [{"method": "HSE06, with r²SCAN's change to the finer mesh in its energy", "charge": 1, "stable_for_fermi_levels_eV": [0.0, 1.75], "net_spin_μB": 0, "structure": "One C lies 0.48 Å from a 4-fold site of Si, with 3 C at 1.52 to 1.53 Å. One N lies on a 4-fold site of C, with 3 Si at 1.78 Å. Those two atoms are 2.61 Å apart.", "energy_eV": {"HSE06": 253.572}, "of_which_Kumagai_Oba_correction_eV": 0.092, "nearest_atoms": ["C -0.75 0.75 0.75", "N 0.75 -0.75 -0.75", "C -1.46 -0.40 1.46", "C -1.46 1.46 -0.40", "C 0.40 1.46 1.46", "Si 1.71 -1.70 0.41", "Si -0.41 -1.70 -1.71", "Si 1.71 0.41 -1.71"]}, {"method": "HSE06, with r²SCAN's change to the finer mesh in its energy", "charge": 0, "stable_for_fermi_levels_eV": [1.75, 2.23], "net_spin_μB": 1, "structure": "One C lies 0.55 Å from a 4-fold site of Si, with 3 C at 1.56 Å. One N lies on a 4-fold site of C, with 3 Si at 1.77 Å. Those two atoms are 2.72 Å apart. Its largest moments, in μB, are 0.52 on C.", "energy_eV": {"HSE06": 255.322}, "of_which_Kumagai_Oba_correction_eV": 0, "nearest_atoms": ["C -0.78 -0.78 -0.79", "N 0.78 0.78 0.79", "C -1.48 0.43 -1.48", "C 0.43 -1.48 -1.48", "C -1.48 -1.48 0.43", "Si -0.40 1.72 1.72", "Si 1.72 -0.40 1.72", "Si 1.72 1.72 -0.40"]}, {"method": "HSE06, with r²SCAN's change to the finer mesh in its energy", "charge": -1, "stable_for_fermi_levels_eV": null, "net_spin_μB": 0, "structure": "One C lies 0.65 Å from a 4-fold site of Si, with 3 C at 1.57 Å. One N lies on a 4-fold site of C, with 3 Si at 1.77 Å. Those two atoms are 2.83 Å apart.", "energy_eV": {"HSE06": 257.935}, "of_which_Kumagai_Oba_correction_eV": 0.178}], "search": {"charges_tried": [-1, 0, 1, 2, 3], "r2SCAN_relaxations_in_the_small_cell": 230, "r2SCAN_relaxations_in_the_main_cell": 7, "HSE06_relaxations": 4}, "host_crystal": {"lattice": "relaxed in r²SCAN", "primitive_cell_Å": ["2.1781 -2.1781 0.0000", "-2.1781 0.0000 -2.1781", "2.1781 2.1781 0.0000"], "atoms_Å": ["Si 0.0000 0.0000 0.0000", "C 1.0891 -1.0891 -1.0891"], "static_permittivity_in_r2SCAN_xx_yy_zz": [9.8, 9.8, 9.8], "supercells": {"small": {"atoms": 90, "nearest_image_Å": 10.2}, "main": {"atoms": 216, "nearest_image_Å": 13.1, "matrix": [[-3, 0, 3], [-3, 0, -3], [-3, -6, -3]], "k_point": [0.23, -0.23, -0.25]}, "large": {"atoms": 512, "nearest_image_Å": 17.4}}}, "run_times": ["search of many r²SCAN relaxations, four at a time, in the small cell, 8 runs (90 atoms): 406 to 989 s each on 16 vCPUs (AMD EPYC, Intel Xeon).", "r²SCAN relaxation, in the main cell, 9 runs: 41 to 119 s each on 8 vCPUs (AMD EPYC, Intel Xeon).", "HSE06 band edges, in the primitive cell (2 atoms): 6 s on 32 vCPUs (AMD EPYC).", "r²SCAN band edges, in the primitive cell, 2 runs (2 atoms): 4 to 17 s each on 32 vCPUs (AMD EPYC).", "HSE06 relaxation, in the main cell, 5 runs: 5 to 10 s each on one H100.", "r²SCAN single point, in the main cell on 2×2×2 k-points, 8 runs: 51 to 131 s each on 16 vCPUs (AMD EPYC).", "r²SCAN single point, in the main cell, 3 runs: 34 to 60 s each on 8 vCPUs (AMD EPYC).", "r²SCAN relaxation, in the large cell, 3 runs: 6 to 10 s each on one H100."]}